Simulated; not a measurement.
{"material": "amorphous CaGeO₃ on 4H-SiC", "family": "amorphous insulators on GaN and silicon carbide", "design": {"channel": "4H-SiC", "host": "Ca", "guest": "Ge", "share": 0.5, "nitrogen": 0}, "what": "one periodic stack of amorphous CaGeO₃ and 4H-SiC(0001), with two interfaces", "formula": "Ca21C120Ge21H24O75Si120", "method": "Quenched from the melt with the learned potential PET-MAD, and partly relaxed in r²SCAN with the channel's inner planes held. The barriers use this stack's line-up, HSE06 edges for the channel, and dielectric-dependent PBE0 edges for the vibrating glass. The channel is two mirrored halves, whose backs are capped with hydrogen and face each other across a gap.", "check_against_measurements": {"summary": "Barriers for holes were compared with 18 photoemission values from three groups, mostly of simple oxides on GaN. A change of insulator within one group's values was 0.63 eV off, against 1.03 eV for predicting no change, but among the metal oxides alone it was hardly better than predicting no change. Barriers for electrons failed the same check (1.6 eV off, no better than no change), and oxynitrides, the interface's own dipole and the other properties are unchecked.", "properties": {"barrier for holes": {"bar": "missed, with an error in a change of 0.63 eV, where 0.5 was allowed and predicting no change gives 1.03", "least_change_taken_as_resolved": "0.65 eV"}}, "failed": {"barrier for electrons": "an error in a change of 1.63 eV, against a bar of 0.50 and 1.60 for predicting no change"}}, "known_limit": "Against 12 measured cases on GaN and SiC, ten of this method's conduction edges were within about 0.8 eV, as often high as low. MgO's was about 3 eV too low, and that of an oxide of Al and Ti 1.5 eV too high. So a change in the barrier for electrons between insulators was no better than predicting none.", "caveats": ["By our own rule, a cell is partly crystallised if its cations' strongest Bragg peak is over half a perfect crystal's. Glassy ones have 0.15 to 0.4 of it, and some lie between.", "The hybrid's gaps of these glasses can miss those of real films by about 2 eV either way. Silica's is 9.9 eV against a measured 8.9 (Afanas'ev and Stesmans, 2000), and MgO's barriers on GaN are 2.3 eV for holes and 0.1 for electrons, against a measured 1.2 and 2.8 (Supardan and colleagues, 2019)."], "quench_ps": 13.8, "partly_crystallised": false, "strongest_bragg_peak_of_the_cations": 0.198, "barriers_ev": {"electrons": -0.403, "holes": 3.325}, "r2scan_gap_at_one_k_point_ev": 1.152, "largest_force_left_ev_angstrom": 0.076, "structure_from_learned_potential": {"lattice_angstrom": [[9.228, 5.328, 0.0], [-9.228, 5.328, 0.0], [0.0, 0.0, 47.808]], "sites_fractional": [["Si", 0.0022, 0.505, 0.5714], ["Si", 0.1718, 0.8413, 0.5729], ["Si", 0.9978, 0.0035, 0.5753], ["Si", 0.1691, 0.336, 0.577], ["Si", 0.3291, 0.6646, 0.5738], ["Si", 0.3324, 0.1667, 0.5725], ["Si", 0.4979, 0.499, 0.576], ["Si", 0.669, 0.8346, 0.5752], ["Si", 0.5006, 0.0028, 0.5713], ["Si", 0.6665, 0.3367, 0.5725], ["Si", 0.8347, 0.6694, 0.5755], ["Si", 0.8344, 0.1712, 0.5717], ["C", 0.167, 0.6716, 0.5598], ["C", 0.3354, 0.0034, 0.5586], ["C", 0.166, 0.169, 0.5613], ["C", 0.3329, 0.4998, 0.5611], ["C", 0.5005, 0.8335, 0.5609], ["C", 0.4995, 0.3345, 0.5605], ["C", 0.6667, 0.6671, 0.5616], ["C", 0.8321, 0.0024, 0.5605], ["C", 0.6673, 0.1701, 0.5593], ["C", 0.8335, 0.503, 0.5599], ["C", 0.0011, 0.8367, 0.5612], ["C", 0.0035, 0.3367, 0.5602], ["Si", 0.1666, 0.6676, 0.5205], ["Si", 0.3333, 0.0005, 0.5199], ["Si", 0.1662, 0.1674, 0.5214], ["Si", 0.3332, 0.4994, 0.5215], ["Si", 0.5003, 0.8327, 0.5211], ["Si", 0.4998, 0.3339, 0.5209], ["Si", 0.6664, 0.6666, 0.5217], ["Si", 0.833, 0.9999, 0.521], ["Si", 0.6668, 0.1673, 0.5201], ["Si", 0.8331, 0.5009, 0.5206], ["Si", 0.9998, 0.8339, 0.5214], ["Si", 0.0015, 0.3338, 0.5207], ["C", 0.1667, 0.5, 0.5075], ["C", 0.3333, 0.8333, 0.5075], ["C", 0.1667, 1.0, 0.5075], ["C", 0.3333, 0.3333, 0.5075], ["C", 0.5, 0.6667, 0.5075], ["C", 0.5, 0.1667, 0.5075], ["C", 0.6667, 0.5, 0.5075], ["C", 0.8333, 0.8333, 0.5075], ["C", 0.6667, 1.0, 0.5075], ["C", 0.8333, 0.3333, 0.5075], ["C", 0.0, 0.6667, 0.5075], ["C", 0.0, 0.1667, 0.5075], ["Si", 0.1667, 0.5, 0.4679], ["Si", 0.3333, 0.8333, 0.4679], ["Si", 0.1667, 1.0, 0.4679], ["Si", 0.3333, 0.3333, 0.4679], ["Si", 0.5, 0.6667, 0.4679], ["Si", 0.5, 0.1667, 0.4679], ["Si", 0.6667, 0.5, 0.4679], ["Si", 0.8333, 0.8333, 0.4679], ["Si", 0.6667, 1.0, 0.4679], ["Si", 0.8333, 0.3333, 0.4679], ["Si", 0.0, 0.6667, 0.4679], ["Si", 0.0, 0.1667, 0.4679], ["C", 0.1667, 0.6667, 0.4547], ["C", 0.3333, 0.0, 0.4547], ["C", 0.1667, 0.1667, 0.4547], ["C", 0.3333, 0.5, 0.4547], ["C", 0.5, 0.8333, 0.4547], ["C", 0.5, 0.3333, 0.4547], ["C", 0.6667, 0.6667, 0.4547], ["C", 0.8333, 0.0, 0.4547], ["C", 0.6667, 0.1667, 0.4547], ["C", 0.8333, 0.5, 0.4547], ["C", 0.0, 0.8333, 0.4547], ["C", 0.0, 0.3333, 0.4547], ["Si", 0.1667, 0.6667, 0.4152], ["Si", 0.3333, 0.0, 0.4152], ["Si", 0.1667, 0.1667, 0.4152], ["Si", 0.3333, 0.5, 0.4152], ["Si", 0.5, 0.8333, 0.4152], ["Si", 0.5, 0.3333, 0.4152], ["Si", 0.6667, 0.6667, 0.4152], ["Si", 0.8333, 0.0, 0.4152], ["Si", 0.6667, 0.1667, 0.4152], ["Si", 0.8333, 0.5, 0.4152], ["Si", 0.0, 0.8333, 0.4152], ["Si", 0.0, 0.3333, 0.4152], ["C", 1.0, 0.5, 0.4022], ["C", 0.1667, 0.8333, 0.4022], ["C", 0.0, 0.0, 0.4022], ["C", 0.1667, 0.3333, 0.4022], ["C", 0.3333, 0.6667, 0.4022], ["C", 0.3333, 0.1667, 0.4022], ["C", 0.5, 0.5, 0.4022], ["C", 0.6667, 0.8333, 0.4022], ["C", 0.5, 1.0, 0.4022], ["C", 0.6667, 0.3333, 0.4022], ["C", 0.8333, 0.6667, 0.4022], ["C", 0.8333, 0.1667, 0.4022], ["Si", 1.0, 0.5, 0.3626], ["Si", 0.1667, 0.8333, 0.3626], ["Si", 0.0, 0.0, 0.3626], ["Si", 0.1667, 0.3333, 0.3626], ["Si", 0.3333, 0.6667, 0.3626], ["Si", 0.3333, 0.1667, 0.3626], ["Si", 0.5, 0.5, 0.3626], ["Si", 0.6667, 0.8333, 0.3626], ["Si", 0.5, 1.0, 0.3626], ["Si", 0.6667, 0.3333, 0.3626], ["Si", 0.8333, 0.6667, 0.3626], ["Si", 0.8333, 0.1667, 0.3626], ["C", 0.1667, 0.6667, 0.3494], ["C", 0.3333, 0.0, 0.3494], ["C", 0.1667, 0.1667, 0.3494], ["C", 0.3333, 0.5, 0.3494], ["C", 0.5, 0.8333, 0.3494], ["C", 0.5, 0.3333, 0.3494], ["C", 0.6667, 0.6667, 0.3494], ["C", 0.8333, 0.0, 0.3494], ["C", 0.6667, 0.1667, 0.3494], ["C", 0.8333, 0.5, 0.3494], ["C", 0.0, 0.8333, 0.3494], ["C", 0.0, 0.3333, 0.3494], ["H", 0.1667, 0.6667, 0.327], ["H", 0.3333, 0.0, 0.327], ["H", 0.1667, 0.1667, 0.327], ["H", 0.3333, 0.5, 0.327], ["H", 0.5, 0.8333, 0.327], ["H", 0.5, 0.3333, 0.327], ["H", 0.6667, 0.6667, 0.327], ["H", 0.8333, 0.0, 0.327], ["H", 0.6667, 0.1667, 0.327], ["H", 0.8333, 0.5, 0.327], ["H", 0.0, 0.8333, 0.327], ["H", 0.0, 0.3333, 0.327], ["Si", 0.003, 0.5009, 0.9999], ["Si", 0.1668, 0.8385, 0.9999], ["Si", 0.0061, 0.0031, 1.0], ["Si", 0.1691, 0.337, 0.0014], ["Si", 0.3361, 0.6719, 0.0033], ["Si", 0.3373, 0.1709, 0.0026], ["Si", 0.4998, 0.5022, 0.9976], ["Si", 0.6646, 0.8339, 0.9984], ["Si", 0.5032, 0.0012, 0.0017], ["Si", 0.6621, 0.3296, 0.0001], ["Si", 0.834, 0.6707, 0.9976], ["Si", 0.8347, 0.1672, 0.9984], ["C", 0.1656, 0.6701, 0.0133], ["C", 0.3348, 0.0013, 0.0139], ["C", 0.1694, 0.1703, 0.0135], ["C", 0.3351, 0.503, 0.0139], ["C", 0.5025, 0.8363, 0.0142], ["C", 0.5014, 0.3375, 0.0137], ["C", 0.6671, 0.668, 0.0118], ["C", 0.8357, 0.0004, 0.0119], ["C", 0.6688, 0.1676, 0.0136], ["C", 0.8337, 0.5004, 0.0107], ["C", 0.0003, 0.8345, 0.0132], ["C", 0.0009, 0.335, 0.0132], ["Si", 0.1657, 0.6672, 0.0529], ["Si", 0.3334, 0.9999, 0.0531], ["Si", 0.1668, 0.1673, 0.053], ["Si", 0.3342, 0.5003, 0.0529], ["Si", 0.5012, 0.834, 0.0532], ["Si", 0.5006, 0.3347, 0.0528], ["Si", 0.6669, 0.6669, 0.0516], ["Si", 0.8336, 0.9996, 0.0518], ["Si", 0.6673, 0.1669, 0.0527], ["Si", 0.8334, 0.5002, 0.0518], ["Si", 0.9994, 0.8332, 0.0524], ["Si", 0.9997, 0.3336, 0.0526], ["C", 0.1667, 0.5, 0.0657], ["C", 0.3333, 0.8333, 0.0657], ["C", 0.1667, 1.0, 0.0657], ["C", 0.3333, 0.3333, 0.0657], ["C", 0.5, 0.6667, 0.0657], ["C", 0.5, 0.1667, 0.0657], ["C", 0.6667, 0.5, 0.0657], ["C", 0.8333, 0.8333, 0.0657], ["C", 0.6667, 1.0, 0.0657], ["C", 0.8333, 0.3333, 0.0657], ["C", 0.0, 0.6667, 0.0657], ["C", 0.0, 0.1667, 0.0657], ["Si", 0.1667, 0.5, 0.1053], ["Si", 0.3333, 0.8333, 0.1053], ["Si", 0.1667, 1.0, 0.1053], ["Si", 0.3333, 0.3333, 0.1053], ["Si", 0.5, 0.6667, 0.1053], ["Si", 0.5, 0.1667, 0.1053], ["Si", 0.6667, 0.5, 0.1053], ["Si", 0.8333, 0.8333, 0.1053], ["Si", 0.6667, 1.0, 0.1053], ["Si", 0.8333, 0.3333, 0.1053], ["Si", 0.0, 0.6667, 0.1053], ["Si", 0.0, 0.1667, 0.1053], ["C", 0.1667, 0.6667, 0.1185], ["C", 0.3333, 0.0, 0.1185], ["C", 0.1667, 0.1667, 0.1185], ["C", 0.3333, 0.5, 0.1185], ["C", 0.5, 0.8333, 0.1185], ["C", 0.5, 0.3333, 0.1185], ["C", 0.6667, 0.6667, 0.1185], ["C", 0.8333, 0.0, 0.1185], ["C", 0.6667, 0.1667, 0.1185], ["C", 0.8333, 0.5, 0.1185], ["C", 0.0, 0.8333, 0.1185], ["C", 0.0, 0.3333, 0.1185], ["Si", 0.1667, 0.6667, 0.158], ["Si", 0.3333, 0.0, 0.158], ["Si", 0.1667, 0.1667, 0.158], ["Si", 0.3333, 0.5, 0.158], ["Si", 0.5, 0.8333, 0.158], ["Si", 0.5, 0.3333, 0.158], ["Si", 0.6667, 0.6667, 0.158], ["Si", 0.8333, 0.0, 0.158], ["Si", 0.6667, 0.1667, 0.158], ["Si", 0.8333, 0.5, 0.158], ["Si", 0.0, 0.8333, 0.158], ["Si", 0.0, 0.3333, 0.158], ["C", 1.0, 0.5, 0.1711], ["C", 0.1667, 0.8333, 0.1711], ["C", 0.0, 0.0, 0.1711], ["C", 0.1667, 0.3333, 0.1711], ["C", 0.3333, 0.6667, 0.1711], ["C", 0.3333, 0.1667, 0.1711], ["C", 0.5, 0.5, 0.1711], ["C", 0.6667, 0.8333, 0.1711], ["C", 0.5, 1.0, 0.1711], ["C", 0.6667, 0.3333, 0.1711], ["C", 0.8333, 0.6667, 0.1711], ["C", 0.8333, 0.1667, 0.1711], ["Si", 1.0, 0.5, 0.2107], ["Si", 0.1667, 0.8333, 0.2107], ["Si", 0.0, 0.0, 0.2107], ["Si", 0.1667, 0.3333, 0.2107], ["Si", 0.3333, 0.6667, 0.2107], ["Si", 0.3333, 0.1667, 0.2107], ["Si", 0.5, 0.5, 0.2107], ["Si", 0.6667, 0.8333, 0.2107], ["Si", 0.5, 1.0, 0.2107], ["Si", 0.6667, 0.3333, 0.2107], ["Si", 0.8333, 0.6667, 0.2107], ["Si", 0.8333, 0.1667, 0.2107], ["C", 0.1667, 0.6667, 0.2239], ["C", 0.3333, 0.0, 0.2239], ["C", 0.1667, 0.1667, 0.2239], ["C", 0.3333, 0.5, 0.2239], ["C", 0.5, 0.8333, 0.2239], ["C", 0.5, 0.3333, 0.2239], ["C", 0.6667, 0.6667, 0.2239], ["C", 0.8333, 0.0, 0.2239], ["C", 0.6667, 0.1667, 0.2239], ["C", 0.8333, 0.5, 0.2239], ["C", 0.0, 0.8333, 0.2239], ["C", 0.0, 0.3333, 0.2239], ["H", 0.1667, 0.6667, 0.2462], ["H", 0.3333, 0.0, 0.2462], ["H", 0.1667, 0.1667, 0.2462], ["H", 0.3333, 0.5, 0.2462], ["H", 0.5, 0.8333, 0.2462], ["H", 0.5, 0.3333, 0.2462], ["H", 0.6667, 0.6667, 0.2462], ["H", 0.8333, 0.0, 0.2462], ["H", 0.6667, 0.1667, 0.2462], ["H", 0.8333, 0.5, 0.2462], ["H", 0.0, 0.8333, 0.2462], ["H", 0.0, 0.3333, 0.2462], ["O", 0.1482, 0.0715, 0.66], ["O", 0.6579, 0.9308, 0.8219], ["Ca", 0.0175, 0.8513, 0.6344], ["O", 0.0475, 0.9047, 0.9174], ["Ge", 0.1963, 0.5138, 0.9528], ["O", 0.4602, 0.1497, 0.6537], ["O", 0.345, 0.8345, 0.8085], ["Ca", 0.4845, 0.821, 0.6318], ["O", 0.6795, 0.34, 0.6074], ["O", 0.9164, 0.4742, 0.9046], ["Ge", 0.7971, 0.5977, 0.8222], ["O", 0.2018, 0.5487, 0.6915], ["O", 0.6808, 0.7597, 0.8982], ["O", 0.0295, 0.9855, 0.7185], ["Ge", 0.517, 0.4676, 0.7045], ["O", 0.8534, 0.7963, 0.7641], ["O", 0.6628, 0.4778, 0.8894], ["Ge", 0.4635, 0.9962, 0.6779], ["O", 0.2062, 0.1773, 0.9222], ["Ca", 0.702, 0.3635, 0.7587], ["Ca", 0.7796, 0.8119, 0.7194], ["O", 0.1259, 0.0713, 0.8641], ["O", 0.6759, 0.4896, 0.7975], ["Ge", 0.1892, 0.0178, 0.9449], ["Ge", 0.3884, 0.6568, 0.6912], ["O", 0.9716, 0.7228, 0.809], ["Ca", 0.8277, 0.9796, 0.783], ["O", 0.6197, 0.2024, 0.9193], ["O", 0.8313, 0.1894, 0.6065], ["Ge", 0.8369, 0.3489, 0.6206], ["O", 0.4445, 0.5261, 0.8737], ["O", 0.8455, 0.6836, 0.9637], ["O", 0.5459, 0.7932, 0.7709], ["O", 0.6414, 0.4968, 0.6781], ["Ca", 0.2173, 0.2034, 0.7331], ["O", 0.0308, 0.5098, 0.9639], ["O", 0.1662, 0.8519, 0.9652], ["Ca", 0.1644, 0.5066, 0.64], ["O", 0.2795, 0.0685, 0.817], ["O", 0.3434, 0.3364, 0.6959], ["Ge", 0.0125, 0.0203, 0.6838], ["O", 0.8568, 0.8608, 0.6701], ["O", 0.6468, 0.8344, 0.9649], ["O", 0.0557, 0.2853, 0.7381], ["Ca", 0.9974, 0.6695, 0.9333], ["O", 0.5039, 0.106, 0.7076], ["Ca", 0.8647, 0.2514, 0.9236], ["O", 0.1731, 0.3509, 0.9667], ["O", 0.309, 0.6582, 0.6071], ["Ge", 0.9854, 0.7503, 0.7711], ["O", 0.4415, 0.629, 0.6585], ["Ge", 0.3308, 0.4958, 0.8436], ["Ge", 0.7916, 0.4261, 0.8782], ["Ca", 0.5129, 0.5406, 0.7738], ["O", 0.0388, 0.1139, 0.8027], ["O", 0.88, 0.3642, 0.655], ["O", 0.4933, 0.483, 0.6096], ["Ge", 0.3304, 0.9764, 0.7901], ["O", 0.9532, 0.5887, 0.7561], ["O", 0.5028, 0.0003, 0.967], ["Ca", 0.678, 0.297, 0.6808], ["O", 0.7214, 0.2393, 0.8703], ["O", 0.4264, 0.1476, 0.8695], ["O", 0.3337, 0.1545, 0.6071], ["Ca", 0.8239, 0.8602, 0.9382], ["O", 0.424, 0.8305, 0.7015], ["O", 0.8674, 0.52, 0.8466], ["O", 0.1825, 0.5063, 0.8509], ["O", 0.2689, 0.5451, 0.9202], ["Ca", 0.827, 0.0395, 0.6402], ["O", 0.3172, 0.8822, 0.6536], ["Ca", 0.7355, 0.9558, 0.8661], ["O", 0.5493, 0.9515, 0.89], ["Ge", 0.2212, 0.2125, 0.8046], ["O", 0.0335, 0.0119, 0.9659], ["O", 0.7736, 0.0182, 0.7368], ["O", 0.6733, 0.8381, 0.6096], ["Ge", 0.5003, 0.8064, 0.8051], ["O", 0.7341, 0.6902, 0.8444], ["Ca", 0.4771, 0.8119, 0.9315], ["O", 0.3232, 0.2976, 0.7755], ["Ca", 0.3331, 0.2963, 0.6435], ["O", 0.9957, 0.4989, 0.6063], ["Ca", 0.3885, 0.4114, 0.9233], ["O", 0.4961, 0.0089, 0.6058], ["O", 0.1703, 0.3384, 0.6111], ["Ca", 0.657, 0.6376, 0.6389], ["O", 0.3482, 0.0302, 0.9266], ["Ge", 0.5504, 0.1131, 0.8866], ["O", 0.4906, 0.0886, 0.774], ["O", 0.6228, 0.0131, 0.6626], ["Ca", 0.5368, 0.9662, 0.739], ["Ca", 0.1281, 0.665, 0.8362], ["O", 0.4846, 0.4933, 0.9644], ["O", 0.9121, 0.0723, 0.9014], ["Ge", 0.2569, 0.0216, 0.8549], ["Ge", 0.8944, 0.1821, 0.7197], ["O", 0.5847, 0.4509, 0.737], ["O", 0.5099, 0.6318, 0.7147], ["O", 0.9401, 0.144, 0.6856], ["O", 0.8201, 0.3002, 0.7208], ["Ge", 0.3614, 0.0224, 0.626], ["O", 0.3081, 0.3281, 0.8332], ["O", 0.3304, 0.6761, 0.9689], ["O", 0.6346, 0.3064, 0.9663], ["O", 0.8397, 0.6696, 0.6095], ["Ge", 0.0706, 0.0648, 0.8985], ["Ge", 0.635, 0.6163, 0.8756], ["O", 0.4401, 0.6239, 0.817], ["O", 0.174, 0.891, 0.7687], ["O", 0.2016, 0.8488, 0.8634], ["O", 0.8379, 0.172, 0.9652], ["Ge", 0.5, 0.1455, 0.9487], ["Ca", 0.0559, 0.4955, 0.7272], ["O", 0.1963, 0.8681, 0.6072], ["O", 0.9828, 0.0023, 0.6087], ["O", 0.3418, 0.1627, 0.9677]]}, "structure_after_r2scan": {"lattice_angstrom": [[9.228, 5.328, 0.0], [-9.228, 5.328, 0.0], [0.0, 0.0, 47.808]], "sites_fractional": [["Si", 0.0014, 0.5023, 0.571], ["Si", 0.1714, 0.8386, 0.5724], ["Si", 0.9975, 0.001, 0.5748], ["Si", 0.1683, 0.3334, 0.5761], ["Si", 0.3289, 0.6626, 0.5733], ["Si", 0.3326, 0.1642, 0.5723], ["Si", 0.4972, 0.4963, 0.5753], ["Si", 0.6683, 0.8321, 0.5747], ["Si", 0.5001, 0.0002, 0.5712], ["Si", 0.666, 0.3342, 0.5722], ["Si", 0.8337, 0.6659, 0.5746], ["Si", 0.8338, 0.169, 0.5713], ["C", 0.1664, 0.6692, 0.5597], ["C", 0.3353, 0.0013, 0.5586], ["C", 0.1662, 0.1668, 0.5612], ["C", 0.3327, 0.4981, 0.5608], ["C", 0.5001, 0.8316, 0.5608], ["C", 0.4992, 0.3322, 0.5604], ["C", 0.666, 0.6649, 0.5614], ["C", 0.8319, 0.0006, 0.5605], ["C", 0.6665, 0.1676, 0.5593], ["C", 0.833, 0.5004, 0.5597], ["C", 0.0006, 0.8344, 0.561], ["C", 0.0028, 0.3346, 0.56], ["Si", 0.1664, 0.6671, 0.5203], ["Si", 0.3334, 0.0002, 0.5198], ["Si", 0.1664, 0.167, 0.5213], ["Si", 0.3332, 0.4992, 0.5213], ["Si", 0.5002, 0.8324, 0.521], ["Si", 0.4998, 0.3334, 0.5207], ["Si", 0.6662, 0.6662, 0.5215], ["Si", 0.8329, 0.9997, 0.5209], ["Si", 0.6665, 0.1668, 0.5201], ["Si", 0.833, 0.5004, 0.5204], ["Si", 0.9999, 0.8335, 0.5212], ["Si", 0.0014, 0.3334, 0.5206], ["C", 0.1667, 0.5, 0.5075], ["C", 0.3333, 0.8333, 0.5075], ["C", 0.1667, 1.0, 0.5075], ["C", 0.3333, 0.3333, 0.5075], ["C", 0.5, 0.6667, 0.5075], ["C", 0.5, 0.1667, 0.5075], ["C", 0.6667, 0.5, 0.5075], ["C", 0.8333, 0.8333, 0.5075], ["C", 0.6667, 1.0, 0.5075], ["C", 0.8333, 0.3333, 0.5075], ["C", 0.0, 0.6667, 0.5075], ["C", 0.0, 0.1667, 0.5075], ["Si", 0.1667, 0.5, 0.4679], ["Si", 0.3333, 0.8333, 0.4679], ["Si", 0.1667, 1.0, 0.4679], ["Si", 0.3333, 0.3333, 0.4679], ["Si", 0.5, 0.6667, 0.4679], ["Si", 0.5, 0.1667, 0.4679], ["Si", 0.6667, 0.5, 0.4679], ["Si", 0.8333, 0.8333, 0.4679], ["Si", 0.6667, 1.0, 0.4679], ["Si", 0.8333, 0.3333, 0.4679], ["Si", 0.0, 0.6667, 0.4679], ["Si", 0.0, 0.1667, 0.4679], ["C", 0.1667, 0.6667, 0.4547], ["C", 0.3333, 0.0, 0.4547], ["C", 0.1667, 0.1667, 0.4547], ["C", 0.3333, 0.5, 0.4547], ["C", 0.5, 0.8333, 0.4547], ["C", 0.5, 0.3333, 0.4547], ["C", 0.6667, 0.6667, 0.4547], ["C", 0.8333, 0.0, 0.4547], ["C", 0.6667, 0.1667, 0.4547], ["C", 0.8333, 0.5, 0.4547], ["C", 0.0, 0.8333, 0.4547], ["C", 0.0, 0.3333, 0.4547], ["Si", 0.1667, 0.6667, 0.4152], ["Si", 0.3333, 0.0, 0.4152], ["Si", 0.1667, 0.1667, 0.4152], ["Si", 0.3333, 0.5, 0.4152], ["Si", 0.5, 0.8333, 0.4152], ["Si", 0.5, 0.3333, 0.4152], ["Si", 0.6667, 0.6667, 0.4152], ["Si", 0.8333, 0.0, 0.4152], ["Si", 0.6667, 0.1667, 0.4152], ["Si", 0.8333, 0.5, 0.4152], ["Si", 0.0, 0.8333, 0.4152], ["Si", 0.0, 0.3333, 0.4152], ["C", 1.0, 0.5, 0.4022], ["C", 0.1667, 0.8333, 0.4022], ["C", 0.0, 0.0, 0.4022], ["C", 0.1667, 0.3333, 0.4022], ["C", 0.3333, 0.6667, 0.4022], ["C", 0.3333, 0.1667, 0.4022], ["C", 0.5, 0.5, 0.4022], ["C", 0.6667, 0.8333, 0.4022], ["C", 0.5, 1.0, 0.4022], ["C", 0.6667, 0.3333, 0.4022], ["C", 0.8333, 0.6667, 0.4022], ["C", 0.8333, 0.1667, 0.4022], ["Si", 1.0, 0.5, 0.3626], ["Si", 0.1667, 0.8333, 0.3626], ["Si", 0.0, 0.0, 0.3626], ["Si", 0.1667, 0.3333, 0.3626], ["Si", 0.3333, 0.6667, 0.3626], ["Si", 0.3333, 0.1667, 0.3626], ["Si", 0.5, 0.5, 0.3626], ["Si", 0.6667, 0.8333, 0.3626], ["Si", 0.5, 1.0, 0.3626], ["Si", 0.6667, 0.3333, 0.3626], ["Si", 0.8333, 0.6667, 0.3626], ["Si", 0.8333, 0.1667, 0.3626], ["C", 0.1667, 0.6667, 0.3494], ["C", 0.3333, 0.0, 0.3494], ["C", 0.1667, 0.1667, 0.3494], ["C", 0.3333, 0.5, 0.3494], ["C", 0.5, 0.8333, 0.3494], ["C", 0.5, 0.3333, 0.3494], ["C", 0.6667, 0.6667, 0.3494], ["C", 0.8333, 0.0, 0.3494], ["C", 0.6667, 0.1667, 0.3494], ["C", 0.8333, 0.5, 0.3494], ["C", 0.0, 0.8333, 0.3494], ["C", 0.0, 0.3333, 0.3494], ["H", 0.1667, 0.6667, 0.327], ["H", 0.3333, 0.0, 0.327], ["H", 0.1667, 0.1667, 0.327], ["H", 0.3333, 0.5, 0.327], ["H", 0.5, 0.8333, 0.327], ["H", 0.5, 0.3333, 0.327], ["H", 0.6667, 0.6667, 0.327], ["H", 0.8333, 0.0, 0.327], ["H", 0.6667, 0.1667, 0.327], ["H", 0.8333, 0.5, 0.327], ["H", 0.0, 0.8333, 0.327], ["H", 0.0, 0.3333, 0.327], ["Si", 0.0011, 0.4988, 0.0004], ["Si", 0.1654, 0.8353, 0.0], ["Si", 0.004, 0.0004, 0.9996], ["Si", 0.1677, 0.3347, 0.0014], ["Si", 0.3341, 0.6693, 0.0035], ["Si", 0.3355, 0.1687, 0.0023], ["Si", 0.4987, 0.5008, 0.9978], ["Si", 0.6637, 0.8325, 0.9984], ["Si", 0.5014, 0.9994, 0.0019], ["Si", 0.6605, 0.3279, 0.9998], ["Si", 0.8324, 0.6677, 0.9978], ["Si", 0.8335, 0.1658, 0.9984], ["C", 0.1645, 0.6681, 0.0135], ["C", 0.3333, 0.9998, 0.0137], ["C", 0.1678, 0.168, 0.0131], ["C", 0.3337, 0.501, 0.0138], ["C", 0.5011, 0.8343, 0.014], ["C", 0.4999, 0.3356, 0.0134], ["C", 0.6661, 0.6666, 0.0117], ["C", 0.8346, 0.999, 0.0116], ["C", 0.6678, 0.1664, 0.0134], ["C", 0.8319, 0.4982, 0.0108], ["C", 0.999, 0.8325, 0.013], ["C", 0.9999, 0.333, 0.0131], ["Si", 0.1655, 0.667, 0.053], ["Si", 0.3331, 0.9997, 0.0531], ["Si", 0.1666, 0.1669, 0.0529], ["Si", 0.3339, 0.4999, 0.053], ["Si", 0.5009, 0.8337, 0.0532], ["Si", 0.5002, 0.3342, 0.0527], ["Si", 0.6667, 0.6667, 0.0517], ["Si", 0.8334, 0.9992, 0.0518], ["Si", 0.6672, 0.1667, 0.0527], ["Si", 0.8328, 0.4995, 0.0519], ["Si", 0.9991, 0.8329, 0.0524], ["Si", 0.9995, 0.333, 0.0526], ["C", 0.1667, 0.5, 0.0657], ["C", 0.3333, 0.8333, 0.0657], ["C", 0.1667, 1.0, 0.0657], ["C", 0.3333, 0.3333, 0.0657], ["C", 0.5, 0.6667, 0.0657], ["C", 0.5, 0.1667, 0.0657], ["C", 0.6667, 0.5, 0.0657], ["C", 0.8333, 0.8333, 0.0657], ["C", 0.6667, 1.0, 0.0657], ["C", 0.8333, 0.3333, 0.0657], ["C", 0.0, 0.6667, 0.0657], ["C", 0.0, 0.1667, 0.0657], ["Si", 0.1667, 0.5, 0.1053], ["Si", 0.3333, 0.8333, 0.1053], ["Si", 0.1667, 1.0, 0.1053], ["Si", 0.3333, 0.3333, 0.1053], ["Si", 0.5, 0.6667, 0.1053], ["Si", 0.5, 0.1667, 0.1053], ["Si", 0.6667, 0.5, 0.1053], ["Si", 0.8333, 0.8333, 0.1053], ["Si", 0.6667, 1.0, 0.1053], ["Si", 0.8333, 0.3333, 0.1053], ["Si", 0.0, 0.6667, 0.1053], ["Si", 0.0, 0.1667, 0.1053], ["C", 0.1667, 0.6667, 0.1185], ["C", 0.3333, 0.0, 0.1185], ["C", 0.1667, 0.1667, 0.1185], ["C", 0.3333, 0.5, 0.1185], ["C", 0.5, 0.8333, 0.1185], ["C", 0.5, 0.3333, 0.1185], ["C", 0.6667, 0.6667, 0.1185], ["C", 0.8333, 0.0, 0.1185], ["C", 0.6667, 0.1667, 0.1185], ["C", 0.8333, 0.5, 0.1185], ["C", 0.0, 0.8333, 0.1185], ["C", 0.0, 0.3333, 0.1185], ["Si", 0.1667, 0.6667, 0.158], ["Si", 0.3333, 0.0, 0.158], ["Si", 0.1667, 0.1667, 0.158], ["Si", 0.3333, 0.5, 0.158], ["Si", 0.5, 0.8333, 0.158], ["Si", 0.5, 0.3333, 0.158], ["Si", 0.6667, 0.6667, 0.158], ["Si", 0.8333, 0.0, 0.158], ["Si", 0.6667, 0.1667, 0.158], ["Si", 0.8333, 0.5, 0.158], ["Si", 0.0, 0.8333, 0.158], ["Si", 0.0, 0.3333, 0.158], ["C", 1.0, 0.5, 0.1711], ["C", 0.1667, 0.8333, 0.1711], ["C", 0.0, 0.0, 0.1711], ["C", 0.1667, 0.3333, 0.1711], ["C", 0.3333, 0.6667, 0.1711], ["C", 0.3333, 0.1667, 0.1711], ["C", 0.5, 0.5, 0.1711], ["C", 0.6667, 0.8333, 0.1711], ["C", 0.5, 1.0, 0.1711], ["C", 0.6667, 0.3333, 0.1711], ["C", 0.8333, 0.6667, 0.1711], ["C", 0.8333, 0.1667, 0.1711], ["Si", 1.0, 0.5, 0.2107], ["Si", 0.1667, 0.8333, 0.2107], ["Si", 0.0, 0.0, 0.2107], ["Si", 0.1667, 0.3333, 0.2107], ["Si", 0.3333, 0.6667, 0.2107], ["Si", 0.3333, 0.1667, 0.2107], ["Si", 0.5, 0.5, 0.2107], ["Si", 0.6667, 0.8333, 0.2107], ["Si", 0.5, 1.0, 0.2107], ["Si", 0.6667, 0.3333, 0.2107], ["Si", 0.8333, 0.6667, 0.2107], ["Si", 0.8333, 0.1667, 0.2107], ["C", 0.1667, 0.6667, 0.2239], ["C", 0.3333, 0.0, 0.2239], ["C", 0.1667, 0.1667, 0.2239], ["C", 0.3333, 0.5, 0.2239], ["C", 0.5, 0.8333, 0.2239], ["C", 0.5, 0.3333, 0.2239], ["C", 0.6667, 0.6667, 0.2239], ["C", 0.8333, 0.0, 0.2239], ["C", 0.6667, 0.1667, 0.2239], ["C", 0.8333, 0.5, 0.2239], ["C", 0.0, 0.8333, 0.2239], ["C", 0.0, 0.3333, 0.2239], ["H", 0.1667, 0.6667, 0.2462], ["H", 0.3333, 0.0, 0.2462], ["H", 0.1667, 0.1667, 0.2462], ["H", 0.3333, 0.5, 0.2462], ["H", 0.5, 0.8333, 0.2462], ["H", 0.5, 0.3333, 0.2462], ["H", 0.6667, 0.6667, 0.2462], ["H", 0.8333, 0.0, 0.2462], ["H", 0.6667, 0.1667, 0.2462], ["H", 0.8333, 0.5, 0.2462], ["H", 0.0, 0.8333, 0.2462], ["H", 0.0, 0.3333, 0.2462], ["O", 0.1454, 0.0598, 0.6589], ["O", 0.6472, 0.8953, 0.8221], ["Ca", 0.0142, 0.8417, 0.6327], ["O", 0.043, 0.8882, 0.9174], ["Ge", 0.1898, 0.5095, 0.9531], ["O", 0.4557, 0.1385, 0.6542], ["O", 0.3319, 0.7947, 0.8087], ["Ca", 0.4846, 0.8143, 0.6317], ["O", 0.679, 0.3368, 0.6072], ["O", 0.9175, 0.4582, 0.9039], ["Ge", 0.7895, 0.5594, 0.8212], ["O", 0.2018, 0.5293, 0.6904], ["O", 0.6894, 0.7389, 0.8955], ["O", 0.0279, 0.9639, 0.7171], ["Ge", 0.5167, 0.4498, 0.7038], ["O", 0.8496, 0.7641, 0.7629], ["O", 0.6568, 0.449, 0.8881], ["Ge", 0.4576, 0.983, 0.6778], ["O", 0.1982, 0.1624, 0.9207], ["Ca", 0.7022, 0.3391, 0.7562], ["Ca", 0.7792, 0.7829, 0.7174], ["O", 0.1182, 0.0423, 0.8636], ["O", 0.6721, 0.4544, 0.7957], ["Ge", 0.1846, 0.0072, 0.945], ["Ge", 0.3882, 0.639, 0.6903], ["O", 0.9643, 0.6835, 0.808], ["Ca", 0.8188, 0.9415, 0.7826], ["O", 0.6181, 0.1877, 0.9195], ["O", 0.8312, 0.1865, 0.6063], ["Ge", 0.8363, 0.3455, 0.6202], ["O", 0.4392, 0.5015, 0.8735], ["O", 0.8412, 0.6754, 0.9637], ["O", 0.5377, 0.7607, 0.771], ["O", 0.6509, 0.4885, 0.6791], ["Ca", 0.2219, 0.179, 0.7311], ["O", 0.0264, 0.5059, 0.9645], ["O", 0.1644, 0.8447, 0.965], ["Ca", 0.1647, 0.5022, 0.6384], ["O", 0.269, 0.033, 0.817], ["O", 0.3441, 0.3207, 0.6944], ["Ge", 0.0091, 0.0024, 0.6827], ["O", 0.8532, 0.8438, 0.6691], ["O", 0.6468, 0.8324, 0.9646], ["O", 0.0568, 0.2598, 0.7372], ["Ca", 0.9871, 0.6532, 0.9338], ["O", 0.4947, 0.0856, 0.7086], ["Ca", 0.8652, 0.2343, 0.9232], ["O", 0.1725, 0.3476, 0.9662], ["O", 0.3102, 0.656, 0.6067], ["Ge", 0.979, 0.7161, 0.7705], ["O", 0.4431, 0.6168, 0.6575], ["Ge", 0.3231, 0.4611, 0.8435], ["Ge", 0.7879, 0.4, 0.8783], ["Ca", 0.5066, 0.5061, 0.7739], ["O", 0.0309, 0.0797, 0.8021], ["O", 0.8793, 0.3601, 0.6548], ["O", 0.4912, 0.4786, 0.609], ["Ge", 0.3198, 0.9385, 0.7907], ["O", 0.9466, 0.5574, 0.7543], ["O", 0.4998, 0.997, 0.9671], ["Ca", 0.6759, 0.2753, 0.6799], ["O", 0.7178, 0.213, 0.8709], ["O", 0.424, 0.1206, 0.8676], ["O", 0.3349, 0.1497, 0.6069], ["Ca", 0.8169, 0.8426, 0.9382], ["O", 0.4233, 0.8128, 0.7002], ["O", 0.8601, 0.4831, 0.8456], ["O", 0.1705, 0.4655, 0.8498], ["O", 0.2555, 0.5369, 0.92], ["Ca", 0.8269, 0.0316, 0.6385], ["O", 0.3142, 0.8706, 0.6533], ["Ca", 0.7265, 0.9339, 0.8664], ["O", 0.5452, 0.9316, 0.8911], ["Ge", 0.2136, 0.1784, 0.8042], ["O", 0.0294, 0.0047, 0.9651], ["O", 0.7717, 0.9895, 0.7368], ["O", 0.6722, 0.8338, 0.6092], ["Ge", 0.4903, 0.7713, 0.8052], ["O", 0.7208, 0.6498, 0.842], ["Ca", 0.4713, 0.8123, 0.9343], ["O", 0.3151, 0.2629, 0.7749], ["Ca", 0.3259, 0.2894, 0.6415], ["O", 0.9946, 0.4953, 0.6061], ["Ca", 0.3706, 0.3979, 0.926], ["O", 0.4951, 0.0031, 0.6059], ["O", 0.1684, 0.3337, 0.6104], ["Ca", 0.6575, 0.6261, 0.6381], ["O", 0.3465, 0.0243, 0.9263], ["Ge", 0.5448, 0.0923, 0.8876], ["O", 0.4796, 0.0473, 0.7744], ["O", 0.6234, 0.0112, 0.6631], ["Ca", 0.5344, 0.9406, 0.7381], ["Ca", 0.1188, 0.6298, 0.8379], ["O", 0.4845, 0.4941, 0.9644], ["O", 0.9047, 0.0517, 0.9002], ["Ge", 0.25, 0.9931, 0.8553], ["Ge", 0.8923, 0.1545, 0.72], ["O", 0.5754, 0.4234, 0.7366], ["O", 0.5097, 0.6136, 0.7138], ["O", 0.9353, 0.1243, 0.6852], ["O", 0.8159, 0.2707, 0.7208], ["Ge", 0.359, 0.0149, 0.6257], ["O", 0.3046, 0.2962, 0.8324], ["O", 0.3258, 0.6705, 0.9689], ["O", 0.6323, 0.3039, 0.9658], ["O", 0.8376, 0.6635, 0.6086], ["Ge", 0.0628, 0.0433, 0.8978], ["Ge", 0.6307, 0.5883, 0.8746], ["O", 0.4278, 0.5871, 0.8161], ["O", 0.1668, 0.8556, 0.7685], ["O", 0.1947, 0.8199, 0.8634], ["O", 0.8373, 0.1703, 0.965], ["Ge", 0.4978, 0.1421, 0.9488], ["Ca", 0.0527, 0.4675, 0.7253], ["O", 0.1956, 0.8641, 0.6068], ["O", 0.9825, 0.9976, 0.6083], ["O", 0.3381, 0.1585, 0.9669]]}, "definitions": "The barrier for holes is the channel's valence edge less the insulator's, and that for electrons is the insulator's conduction edge less the channel's. By our own rule, the glass's valence edge passes over one filled level for every 20 anions, which in oxides usually puts it 0.2 to 0.7 eV under the highest, and with nitrogen can put it further. Its conduction edge passes over up to as many empty levels that are spread over fewer than ten atoms.", "run_times": ["r²SCAN and HSE06 on the channel's crystal (8 atoms): 8 s on 16 vCPUs (Intel Xeon).", "melt, quench and vibrations of the glass with PET-MAD, 6 runs (115 atoms): 1,063 to 2,208 s each on 4 vCPUs (AMD EPYC, Intel Xeon).", "r²SCAN relaxation of the glass in the DFT code, 6 runs (115 atoms): 209 to 1,863 s each on 16 vCPUs (Intel Xeon).", "levels of the glass in the DFT code, once with HSE06 and twice with dielectric-dependent PBE0, 6 runs (115 atoms): 537 to 1,108 s each on 16 vCPUs (Intel Xeon).", "melt and quench of the insulator on the channel with PET-MAD, 10 runs (285 atoms): 539 to 1,440 s each on 16 vCPUs (AMD EPYC, Intel Xeon).", "r²SCAN relaxation of the stack in the DFT code, 10 runs (381 atoms): 251 to 680 s each on 16 vCPUs (Intel Xeon)."]}